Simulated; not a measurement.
{"material": "amorphous SiO₂/largely crystalline HfO₂ with an oxide layer of 75% Nb and 25% Mg", "family": "dipole layers between amorphous silica and largely crystalline hafnia", "design": {"dopant": "Mg", "codopant": "Nb", "share": 75}, "added_cations_1e14_per_cm2": {"Mg": 1.81, "Nb": 5.44}, "method": "Learned potentials made this structure. NEP89 quenched the two films, and PET-MAD relaxed them, and then, with every mass set to 25 u, melted the middle of the stack at 5000 K, held it at 3200 K for 4.5 ps, cooled it to 1400 K in 9 ps and then to 100 K, and relaxed it. r²SCAN at 500 eV (PAW, Γ point, dipole correction) then relaxed it for up to 12 steps, towards 0.12 eV/Å. Atoms tagged 0 stayed where the potentials put them, and those tagged 2 moved as one body. The undoped stacks' and crystalline oxides' values were calculated beforehand in the DFT code, with the same PAW files. A threshold shift is the vacuum step of a blank, which is the same stack with a layer of HfO₂, less this stack's.", "check_against_measurements": "This method missed its check: for six elements, differences between mean shifts were 0.32 V off, where 0.25 was allowed and predicting no change gives 0.44. That supports a large change's direction, and not its size. The other quantities are unchecked. No measured shift was compared for Nb.", "limits": "There is no silicon channel, gate metal or fixed charge, and the layer was put at the interface by hand. The potentials have no explicit long-range electrostatics. PET-MAD's energies favour large dipoles more than r²SCAN's do, so it probably exaggerates differences between layers. The slab's free faces can set its gap. The melt's height is fixed by an assumed volume for each oxide, which the added thickness mostly repeats.", "note": "This is one small glass. Its step scatters from glass to glass by 0.6 to 1.2 V, depending on the layer, so only the mean of many is a prediction. A state's shares are as the DFT code divides it among the atoms, and another division would give other shares.", "zero_of_the_shifts": "The blank only adds HfO₂ to HfO₂, which should shift nothing, yet its vacuum step lies 0.26 ± 0.05 V from that of the stack with no layer, for an unknown cause. So the zero of these shifts is unsure by about that much, and those from the blank were mostly more negative than the measured ones. This layer's mean shift is negative from the blank and positive from the stack with no layer, so the calculation doesn't show which way it moves a threshold.", "threshold_shift_of_all_cells_V": {"mean": -0.23, "standard_error": 0.07, "cells": 128, "mean_from_the_stack_with_no_layer": 0.035}, "r2SCAN": {"vacuum_step_hafnia_less_silica_eV": -2.663, "slab_gap_eV": 3.465, "highest_filled_state_shares": {"O": 0.95, "Si": 0.04, "Hf": 0.0, "Nb": 0.0, "Mg": 0.01}, "lowest_empty_state_shares": {"O": 0.32, "Si": 0.0, "Hf": 0.05, "Nb": 0.63, "Mg": 0.0}, "threshold_shift_V": 1.687, "largest_force_left_eV_per_angstrom": 0.107, "dopants": {"Mg": {"effective_coordination_number": 4.01, "oxygen_bond_angstrom": 1.992, "share_of_its_oxygens_on_Si": 0.22, "share_of_its_oxygens_on_Hf": 0.56}, "Nb": {"effective_coordination_number": 4.57, "oxygen_bond_angstrom": 1.906, "share_of_its_oxygens_on_Si": 0.2, "share_of_its_oxygens_on_Hf": 0.56}}, "Si_O_Si_bridges": 43, "oxygens_on_one_Si": 10, "O_O_bonds": 0}, "structure_from_the_learned_potentials": {"cell_angstrom": [10.5, 10.5, 30.0], "elements": "O O O O O O Si O Si Si Si O O O O O Si Si Si O O O O O O Si Si Si O O O Si O O O O Si O O O O Si O O O O Si Si O O Si Si O O Si O O O O O Si Si Si Si O O O Si O O O Si O O Hf O O Hf O Hf O O O Hf O Hf O O O O Hf O Hf Hf Hf Hf O O O O O O Hf O O O Hf O Hf O O O O Hf O O Hf Hf O O O Hf O O Hf O Hf O O O Hf Hf O O O Hf Hf O O O O Hf O O O O Nb Nb Mg Nb O O O O Nb Mg O O O O Nb O O O O O Nb O O", "tags": "1011100110110100010100100110001000010111100100001000111100111110010101012111221222212211122121112112112221111211222212122112211221112212211122211111111111111111111111111", "positions_angstrom": [[7.858, 2.403, 10.388], [5.072, 6.774, 6.759], [5.475, 6.182, 10.255], [8.606, 4.228, 12.21], [1.059, 8.353, 12.145], [7.881, 7.636, 6.422], [1.552, 8.604, 6.764], [6.842, 8.248, 11.182], [3.97, 5.707, 10.1], [4.148, 9.952, 6.597], [8.62, 9.781, 17.131], [3.178, 6.89, 10.907], [2.979, 3.093, 6.666], [4.408, 2.198, 12.526], [3.766, 5.393, 8.489], [9.77, 1.144, 8.854], [4.413, 2.364, 6.898], [7.423, 9.742, 11.273], [8.202, 1.289, 9.257], [3.776, 4.284, 10.879], [1.189, 4.68, 8.248], [5.832, 3.13, 6.59], [3.84, 0.534, 10.588], [2.469, 7.542, 7.629], [9.342, 5.638, 5.701], [1.658, 6.961, 11.545], [4.609, 0.63, 12.01], [9.357, 4.074, 6.147], [6.7, 7.83, 8.613], [0.802, 9.751, 7.628], [0.909, 6.726, 10.134], [0.252, 5.694, 9.109], [4.373, 0.968, 6.049], [9.897, 6.681, 8.108], [2.63, 5.498, 6.166], [7.947, 6.064, 10.218], [3.447, 0.871, 9.051], [7.705, 1.946, 13.033], [0.443, 9.741, 10.095], [6.165, 3.863, 11.89], [9.598, 6.553, 12.198], [7.42, 2.819, 6.87], [1.883, 1.278, 8.868], [4.062, 4.694, 13.447], [0.444, 3.66, 6.059], [4.423, 2.023, 8.486], [1.805, 4.212, 6.791], [0.62, 0.262, 8.867], [8.946, 9.603, 11.952], [3.784, 10.035, 8.189], [9.432, 7.019, 6.568], [6.34, 7.835, 7.036], [6.172, 0.122, 11.891], [9.992, 4.693, 10.116], [6.751, 7.099, 10.052], [1.766, 5.853, 12.759], [8.34, 2.939, 5.461], [7.462, 1.465, 7.803], [2.767, 6.727, 15.042], [0.676, 0.405, 12.358], [4.592, 3.775, 12.192], [9.057, 5.441, 11.217], [2.718, 5.422, 14.008], [3.541, 6.37, 7.214], [8.438, 3.956, 7.545], [7.687, 10.363, 9.807], [2.795, 9.296, 5.892], [7.566, 3.046, 11.867], [5.598, 9.187, 6.472], [7.116, 3.289, 15.372], [0.24, 7.899, 6.025], [0.086, 9.568, 11.644], [7.797, 3.12, 22.52], [8.511, 5.174, 17.416], [2.559, 6.621, 20.459], [1.201, 8.104, 20.362], [7.796, 10.121, 22.521], [3.958, 1.366, 23.018], [6.333, 6.826, 19.131], [1.293, 6.615, 24.113], [7.841, 1.368, 24.478], [10.325, 6.617, 22.719], [10.324, 3.117, 22.721], [7.495, 3.006, 20.463], [2.588, 4.866, 24.489], [1.293, 3.115, 24.113], [0.583, 10.427, 19.679], [10.237, 9.975, 17.418], [3.195, 9.482, 18.592], [7.84, 4.867, 24.476], [6.548, 3.114, 24.107], [3.73, 8.362, 20.908], [9.21, 4.866, 23.005], [2.504, 3.238, 20.326], [5.119, 4.912, 19.007], [10.12, 1.384, 18.535], [0.147, 1.365, 24.534], [1.284, 5.093, 20.313], [3.561, 10.163, 16.096], [5.401, 1.364, 24.539], [8.243, 0.101, 18.552], [3.393, 3.657, 18.536], [1.294, 10.114, 24.114], [0.146, 4.867, 24.535], [2.547, 6.619, 22.532], [6.323, 1.449, 20.767], [10.224, 4.664, 19.081], [9.571, 6.579, 19.284], [2.426, 3.093, 16.655], [10.323, 10.115, 22.722], [1.122, 7.766, 17.552], [4.194, 2.46, 16.165], [5.071, 10.115, 22.726], [6.547, 6.614, 24.107], [2.588, 1.369, 24.49], [5.4, 8.364, 24.538], [7.455, 10.394, 20.466], [9.211, 1.366, 23.006], [8.11, 10.211, 15.709], [2.546, 3.12, 22.53], [7.798, 6.619, 22.52], [7.849, 6.478, 20.424], [1.031, 4.819, 17.469], [2.588, 8.368, 24.487], [3.96, 8.365, 23.016], [5.926, 9.398, 19.638], [10.224, 8.487, 19.052], [5.4, 4.865, 24.538], [7.84, 8.367, 24.475], [8.94, 1.375, 20.82], [2.42, 9.988, 20.401], [7.087, 6.788, 16.805], [0.146, 8.364, 24.535], [5.072, 3.115, 22.726], [1.216, 1.613, 17.248], [6.548, 10.114, 24.108], [9.211, 8.365, 23.005], [8.989, 4.764, 20.881], [7.428, 6.746, 14.989], [6.493, 4.82, 20.547], [5.072, 6.614, 22.724], [3.958, 4.865, 23.017], [2.546, 10.121, 22.531], [3.803, 4.856, 20.865], [5.539, 8.182, 17.018], [3.188, 1.352, 20.729], [1.297, 6.356, 16.272], [4.162, 0.896, 14.999], [1.782, 9.804, 16.905], [7.814, 1.559, 14.919], [3.77, 6.591, 18.808], [8.456, 8.223, 17.561], [0.726, 2.799, 19.548], [10.346, 6.474, 15.303], [4.787, 8.355, 18.656], [8.954, 6.476, 13.946], [8.847, 3.12, 18.862], [9.768, 1.636, 14.551], [8.694, 8.487, 20.696], [2.0, 4.471, 15.154], [7.497, 3.598, 17.215], [6.04, 0.834, 14.893], [5.936, 5.102, 17.139], [0.961, 9.739, 15.078], [3.882, 10.426, 13.265], [8.621, 2.016, 16.792], [0.837, 0.77, 14.194], [6.305, 3.141, 18.652], [2.291, 1.839, 14.72]]}, "structure_after_r2SCAN": {"cell_angstrom": [10.5, 10.5, 30.0], "elements": "O O O O O O Si O Si Si Si O O O O O Si Si Si O O O O O O Si Si Si O O O Si O O O O Si O O O O Si O O O O Si Si O O Si Si O O Si O O O O O Si Si Si Si O O O Si O O O Si O O Hf O O Hf O Hf O O O Hf O Hf O O O O Hf O Hf Hf Hf Hf O O O O O O Hf O O O Hf O Hf O O O O Hf O O Hf Hf O O O Hf O O Hf O Hf O O O Hf Hf O O O Hf Hf O O O O Hf O O O O Nb Nb Mg Nb O O O O Nb Mg O O O O Nb O O O O O Nb O O", "tags": "1011100110110100010100100110001000010111100100001000111100111110010101012111221222212211122121112112112221111211222212122112211221112212211122211111111111111111111111111", "positions_angstrom": [[7.855, 2.397, 10.386], [5.072, 6.774, 6.759], [5.485, 6.178, 10.257], [8.657, 4.191, 12.204], [1.075, 8.332, 12.14], [7.881, 7.636, 6.422], [1.552, 8.604, 6.764], [6.866, 8.23, 11.178], [3.987, 5.692, 10.094], [4.148, 9.952, 6.597], [8.7, 9.728, 17.114], [3.196, 6.864, 10.913], [2.979, 3.093, 6.666], [4.446, 2.184, 12.524], [3.766, 5.393, 8.489], [9.77, 1.144, 8.854], [4.413, 2.364, 6.898], [7.437, 9.726, 11.268], [8.202, 1.289, 9.257], [3.817, 4.258, 10.864], [1.189, 4.68, 8.248], [5.832, 3.13, 6.59], [3.842, 0.533, 10.587], [2.469, 7.542, 7.629], [9.342, 5.638, 5.701], [1.673, 6.938, 11.536], [4.623, 0.619, 11.998], [9.357, 4.074, 6.147], [6.7, 7.83, 8.613], [0.802, 9.751, 7.628], [0.931, 6.72, 10.124], [0.252, 5.694, 9.109], [4.373, 0.968, 6.049], [9.897, 6.681, 8.108], [2.63, 5.498, 6.166], [7.947, 6.038, 10.225], [3.447, 0.871, 9.051], [7.735, 1.916, 13.027], [0.451, 9.73, 10.087], [6.206, 3.856, 11.904], [9.619, 6.549, 12.177], [7.42, 2.819, 6.87], [1.883, 1.278, 8.868], [4.106, 4.682, 13.43], [0.444, 3.66, 6.059], [4.423, 2.023, 8.486], [1.805, 4.212, 6.791], [0.62, 0.262, 8.867], [8.962, 9.587, 11.957], [3.784, 10.035, 8.189], [9.432, 7.019, 6.568], [6.34, 7.835, 7.036], [6.177, 0.098, 11.885], [10.007, 4.692, 10.119], [6.763, 7.085, 10.045], [1.786, 5.834, 12.759], [8.34, 2.939, 5.461], [7.462, 1.465, 7.803], [2.833, 6.7, 15.032], [0.707, 0.376, 12.347], [4.632, 3.76, 12.178], [9.063, 5.422, 11.221], [2.766, 5.409, 13.983], [3.541, 6.37, 7.214], [8.438, 3.956, 7.545], [7.706, 10.357, 9.811], [2.795, 9.296, 5.892], [7.599, 3.032, 11.869], [5.598, 9.187, 6.472], [7.109, 3.223, 15.374], [0.24, 7.899, 6.025], [0.1, 9.545, 11.631], [7.861, 3.064, 22.506], [8.551, 5.134, 17.389], [2.635, 6.566, 20.446], [1.281, 8.05, 20.353], [7.86, 10.066, 22.507], [4.022, 1.311, 23.003], [6.394, 6.781, 19.134], [1.356, 6.56, 24.098], [7.904, 1.313, 24.464], [10.388, 6.562, 22.705], [10.388, 3.062, 22.707], [7.567, 2.956, 20.442], [2.651, 4.81, 24.475], [1.357, 3.06, 24.099], [0.647, 10.363, 19.683], [10.313, 9.925, 17.414], [3.266, 9.451, 18.579], [7.904, 4.812, 24.462], [6.611, 3.059, 24.093], [3.81, 8.304, 20.891], [9.274, 4.811, 22.991], [2.576, 3.186, 20.298], [5.194, 4.862, 18.988], [10.188, 1.329, 18.552], [0.21, 1.31, 24.519], [1.364, 5.043, 20.286], [3.617, 10.09, 16.064], [5.464, 1.309, 24.524], [8.315, 0.053, 18.534], [3.458, 3.615, 18.524], [1.357, 10.059, 24.099], [0.21, 4.811, 24.521], [2.61, 6.564, 22.517], [6.413, 1.391, 20.758], [10.301, 4.612, 19.069], [9.641, 6.521, 19.277], [2.491, 3.033, 16.614], [10.387, 10.06, 22.708], [1.205, 7.711, 17.558], [4.261, 2.377, 16.192], [5.135, 10.06, 22.712], [6.611, 6.559, 24.092], [2.651, 1.314, 24.476], [5.464, 8.309, 24.524], [7.534, 10.334, 20.451], [9.274, 1.311, 22.991], [8.207, 10.153, 15.684], [2.609, 3.065, 22.516], [7.862, 6.564, 22.506], [7.918, 6.428, 20.406], [1.084, 4.762, 17.447], [2.652, 8.312, 24.473], [4.023, 8.31, 23.002], [6.004, 9.342, 19.648], [10.312, 8.421, 19.032], [5.464, 4.81, 24.524], [7.903, 8.312, 24.461], [9.02, 1.326, 20.797], [2.488, 9.939, 20.383], [7.143, 6.752, 16.785], [0.21, 8.309, 24.521], [5.135, 3.06, 22.712], [1.29, 1.57, 17.269], [6.611, 10.059, 24.093], [9.275, 8.31, 22.991], [9.059, 4.707, 20.871], [7.487, 6.763, 14.976], [6.564, 4.767, 20.538], [5.135, 6.559, 22.71], [4.022, 4.81, 23.003], [2.609, 10.066, 22.517], [3.876, 4.806, 20.857], [5.597, 8.149, 17.026], [3.252, 1.299, 20.722], [1.374, 6.307, 16.26], [4.23, 0.835, 14.987], [1.845, 9.757, 16.877], [7.864, 1.504, 14.905], [3.829, 6.55, 18.786], [8.527, 8.172, 17.548], [0.783, 2.743, 19.574], [10.425, 6.476, 15.299], [4.852, 8.311, 18.66], [9.04, 6.642, 13.943], [8.915, 3.079, 18.834], [9.816, 1.578, 14.542], [8.763, 8.428, 20.695], [2.068, 4.449, 15.138], [7.554, 3.55, 17.192], [6.106, 0.734, 14.893], [5.981, 5.076, 17.125], [0.998, 9.706, 15.056], [3.885, 10.411, 13.247], [8.655, 1.973, 16.768], [0.895, 0.738, 14.173], [6.369, 3.099, 18.642], [2.344, 1.809, 14.737]]}, "run_times": ["melt and quench of 2 cells with the learned potential PET-MAD, 64 runs (169 atoms): 3,470 to 7,090 s each on 4 vCPUs (AMD EPYC, Intel Xeon).", "r²SCAN relaxation, 128 runs (169 atoms): 114 to 1,054 s each on 16 vCPUs (AMD EPYC, Intel Xeon).", "HSE06 single point, 4 runs (169 atoms): 475 to 845 s each on 16 vCPUs (AMD EPYC, Intel Xeon)."]}